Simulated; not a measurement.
{"formula": "CrMnAs", "space_group": "P4/nmm", "property": "Bader charges", "method": {"name": "r²SCAN, with Bader's analysis of the density", "program": "our DFT code", "known_error": "In our tests on over 100 crystals, our DFT code's and VASP's mean charges of an element differed by 0.01 e in the median, and by about 0.3 e at most, in perchlorates, where our DFT code's match a calculation with all the electrons."}, "notes": ["A Bader charge is not an oxidation state: in a salt it's usually smaller, and in an alloy it also counts how the atoms share the space.", "Our own script averages the atoms' charges, and gives any maximum of the density on a bond between two like atoms of a non-metal or metalloid to those atoms.", "Electrons between the atoms, as in an electride, count as an atom's unless the density has a maximum there.", "The remaining notes are on the crystal's structure and ground state.", "r²SCAN puts the magnetic metals Cr, Fe and Co too low in energy beside many of their compounds, so one that has been made can seem unstable, most of all where that element is among its competing phases.", "r²SCAN can give a metal moments that are too large, or that the real one lacks, and can choose the wrong order.", "r²SCAN's large moments on Cr or Mn made several metals' volumes over 5% too large in our tests."], "caution": "The crystal's structure or ground state is in some doubt; see the notes after the results.", "structure": {"origin_choice": 2, "cell": {"a": 3.883, "c": 6.407}, "sites": [["Cr", "2a", 0.75, 0.25, 0], ["Mn", "2c", 0.25, 0.25, 0.3387], ["As", "2c", 0.25, 0.25, 0.733]], "relaxed_in": "r²SCAN", "starting_structure": "a calculated one from the Open Quantum Materials Database"}, "values": {"mean_charges_e": {"Cr": 0.57, "Mn": 0.81, "As": -1.38}, "mean_basin_volumes_Å3": {"Cr": 12.2, "Mn": 13.2, "As": 23.0}}, "ground_state": {"method": "r²SCAN", "program": "our DFT code", "energy_above_hull_meV_per_atom": 33, "magnetic_order": "antiferromagnetic"}, "notes_on_the_results": {"notes": ["The remaining notes are on the crystal's structure and ground state.", "In its magnetic order, a distortion strains the crystal by up to 0.5% and shifts atoms by up to 0.05 Å, which is averaged out in the structure that is given."]}, "run_times": {"this_property": ["Our DFT code, r²SCAN single point with Bader charges (6 atoms, 972 k-points, spin-polarised): 1.7 min on 4 vCPUs (AMD EPYC)."]}}